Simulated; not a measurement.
{"material": "amorphous Ta₃₈Nb₃₀Zr₂₂Y₁₀ oxide", "nominal_atomic_percent": {"Nb": 9.12, "O": 69.6, "Ta": 11.55, "Y": 3.04, "Zr": 6.69}, "how_its_cells_were_made": "The learned potential PET-MAD-S 1.6 cooled 6 melts of about 102 atoms (starting temperature 4100 to 4500 K) at 91 to 99 K/ps, with its pressure corrected to DFT's, to 45% of their starting temperature, and then to 300 K in a few ps. VASP, in r²SCAN+rVV10 without spin, then relaxed each glass's atoms and volume at 0 K. Springs kept the hot anions from pairing. So fast a quench leaves more disorder than a real glass has, and the composition may really crystallise or unmix.", "cell": "Number 4 of 6. One cell's values scatter about the glass's.", "atoms_in_the_cell": {"Nb": 9, "O": 71, "Ta": 12, "Y": 3, "Zr": 7}, "structure": {"method": "A learned potential's quench, last relaxed in r²SCAN+rVV10 by our DFT code.", "cubic_cell_side_angstrom": 10.998, "positions_angstrom": {"Nb": [[7.86, 9.47, 6.87], [10.64, 5.9, 9.99], [2.96, 5.03, 1.7], [1.67, 1.54, 6.14], [6.55, 7.42, 10.06], [1.76, 2.49, 0.09], [5.78, 4.16, 5.39], [10.24, 2.28, 8.72], [4.14, 1.87, 8.2]], "O": [[9.5, 0.94, 9.76], [3.04, 1.9, 9.76], [7.66, 0.76, 6.94], [8.63, 7.21, 2.49], [0.52, 3.56, 1.41], [4.72, 0.45, 4.53], [8.61, 10.14, 1.94], [4.36, 3.89, 8.57], [4.58, 6.53, 9.31], [2.48, 9.24, 3.61], [8.19, 2.81, 8.91], [1.33, 10.53, 5.73], [4.89, 7.55, 3.11], [7.81, 2.85, 5.29], [0.59, 8.26, 6.78], [0.41, 9.76, 9.46], [1.98, 4.77, 3.43], [2.89, 0.45, 7.43], [0.34, 1.07, 7.69], [7.23, 0.07, 10.9], [10.49, 5.77, 8.03], [3.16, 6.76, 1.19], [6.08, 7.03, 1.0], [8.4, 10.0, 8.55], [7.32, 5.89, 9.37], [5.16, 10.98, 8.41], [5.27, 2.2, 6.49], [6.45, 4.62, 7.03], [7.33, 0.5, 3.78], [0.47, 6.28, 0.78], [1.65, 6.4, 9.58], [0.49, 3.27, 9.74], [7.8, 2.17, 1.66], [3.98, 4.53, 5.28], [10.24, 7.65, 9.97], [5.04, 8.81, 10.34], [8.67, 7.69, 6.96], [6.34, 5.66, 4.45], [3.23, 0.23, 2.33], [9.92, 3.3, 7.19], [2.85, 4.38, 10.85], [2.51, 2.13, 4.39], [5.67, 9.98, 2.1], [9.37, 4.91, 10.86], [8.96, 5.43, 5.57], [2.76, 8.94, 9.02], [2.7, 2.73, 1.93], [7.9, 8.35, 10.64], [0.44, 5.09, 5.67], [5.71, 2.75, 3.95], [1.19, 0.83, 0.41], [10.14, 3.79, 3.52], [7.08, 8.31, 4.1], [5.79, 2.09, 9.24], [6.19, 3.99, 0.03], [0.5, 1.14, 2.81], [2.27, 7.17, 4.93], [6.27, 10.11, 5.94], [2.66, 9.28, 0.77], [0.18, 2.4, 5.2], [7.49, 4.93, 2.35], [0.13, 9.17, 1.0], [2.67, 5.69, 7.27], [9.03, 9.8, 5.48], [2.54, 2.83, 7.07], [3.89, 8.89, 6.62], [10.98, 9.71, 3.54], [6.3, 8.35, 8.15], [10.5, 7.55, 4.61], [4.65, 4.55, 2.19], [5.36, 1.69, 1.71]], "Ta": [[2.25, 5.43, 5.44], [7.07, 0.29, 1.78], [6.71, 6.79, 2.92], [6.43, 3.46, 1.73], [4.03, 1.61, 3.14], [10.16, 6.71, 6.46], [4.59, 9.2, 8.33], [6.53, 1.08, 5.37], [0.89, 2.85, 3.21], [9.5, 3.67, 5.38], [1.07, 8.81, 4.83], [3.23, 5.39, 9.06]], "Y": [[9.47, 9.81, 10.66], [9.8, 5.32, 1.92], [4.76, 9.19, 4.6]], "Zr": [[9.01, 8.93, 3.57], [6.58, 4.06, 8.98], [7.41, 0.88, 9.03], [4.46, 8.52, 1.28], [1.41, 9.92, 7.83], [1.35, 8.23, 10.64], [1.35, 10.36, 2.08]]}}, "density": {"method": "The volume that VASP's r²SCAN+rVV10 gave after the learned potential's quench.", "known_error": "It was 4% from the measured density (root mean square) in 45 oxide glasses and dense films.", "g_per_cm3": 6.3}, "thermal_conductivity": {"method": "Calculated by the harmonic theory of Allen and Feldman, in r²SCAN+rVV10 without spin, by our plane-wave PAW DFT code. That relaxed the cell's atoms again at its volume, to 0.003 eV/Å, and found its force constants by perturbation theory, at 500 eV and Γ. They were interpolated to 4×4×4 wavevectors, with the long-ranged forces of the Born charges. A mode's diffusivity sums its couplings to the others by the heat flux, and we gave that sum's delta function a Gaussian's standard deviation of 1.1 meV, which is four spacings of the lower half of the modes. The modes have Bose–Einstein statistics, and the structure is frozen at every temperature. Anharmonicity, the long free paths of sound waves, any electrons' heat and a film's interfaces are left out.", "known_error": "It usually reads low, and it failed its check on films. For about 55 bulk oxide glasses at room temperature, it gave a median 0.8 of the measured value, and 0.65 to 1.1 for eight in ten. About a quarter of those were measured as diffusivities, which we multiplied by our own heat capacities. For 19 oxide and nitride films the median was 0.8 too, but that range was 0.5 to 1.6, and it predicted the changes between one laboratory's films no better than assuming none. In–Zn and In–Ga–Zn oxides read 0.45 to 0.75, and no oxide of Hf or Zr could be checked. Other temperatures are nearly unchecked, and the cold values can be much lower still, as Si₃N₄'s was at 100 K.", "at_300_k_w_per_m_k": 0.85, "along_x_y_and_z_at_300_k_w_per_m_k": [0.739, 0.862, 0.95], "by_temperature_w_per_m_k": {"100 K": 0.431, "150 K": 0.593, "200 K": 0.708, "250 K": 0.79, "300 K": 0.85, "400 K": 0.927, "500 K": 0.971, "600 K": 0.998}}, "dielectric_response": {"method": "Perturbation theory in r²SCAN+rVV10 by our DFT code, on a shifted 2×2×2 mesh, with the ions' part from the harmonic modes at Γ. One soft mode can dominate that part in a cell.", "known_error": "These weren't themselves checked against measurements. In 356 oxide cells both constants were a median 2% above those of a method in VASP, whose static constant erred by about 25% against measured oxides. That one was 1.6 to 1.8 times too high for five of nine films with much La or Zr, and only 0.4 to 0.6 of the four highest measured constants, those of Nb₂O₅, SrTa₂O₆, LaLuO₃ and a bismuth borate.", "electronic_dielectric_constant": 4.62, "static_dielectric_constant": 27.5, "mean_born_charges_e": {"Nb": 5.94, "O": -2.51, "Ta": 6.12, "Y": 4.36, "Zr": 5.48}}, "run_times": ["r²SCAN+rVV10 relaxation, perturbation theory with a field and Allen–Feldman sums in our DFT code (102 atoms): 685 s on 16 vCPUs (AMD EPYC)."]}